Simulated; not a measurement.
{"formula": "K4Ce3PmS8", "space_group": "R-3m", "property": "band gap", "method": {"name": "HSE06, without phonons or spin–orbit coupling", "program": "our DFT code", "known_error": "We have no test on such magnets, and in our tests on 44 magnetic insulators of 3d metals HSE06 missed the measured gap by 0.7 eV on average."}, "notes": ["Whether the gap is direct is left open, since the calculated cell is nearly 4 copies of a smaller one, whose bands it folds together.", "Real 4f levels can lie within the gap, and absorb light below it.", "The remaining notes are on the crystal's structure and ground state.", "Pm is calculated as trivalent, with its 4f electrons held in the core, so their moment and levels are left out. Its PAW file is pslibrary's, regenerated with an added f projector that was set by agreement with VASP.", "r²SCAN leaves the 4f electron of trivalent Ce at the Fermi level, which can make an insulator a metal. A partly filled 4f shell has several states in r²SCAN, and a calculation can end in one that is up to 0.1 eV per atom above the lowest.", "r²SCAN+rVV10 can choose the wrong magnetic order, or give one to a crystal that really has none."], "caution": "The crystal's structure or ground state is in some doubt; see the notes after the results.", "values": {"band_gap_eV": 2.9, "gap_type": null, "least_direct_gap_eV": null}, "structure": {"cell": {"a": 8.399, "c": 21.789}, "sites": [["K", "3a", 0, 0, 0], ["K", "9e", 0.5, 0, 0], ["Ce", "9d", 0.5, 0, 0.5], ["Pm", "3b", 0, 0, 0.5], ["S", "6c", 0, 0, 0.2369], ["S", "18h", 0.1653, 0.8347, 0.5699]], "relaxed_in": "r²SCAN+rVV10", "starting_structure": "a calculated one from the Alexandria database"}, "ground_state": {"method": "r²SCAN+rVV10", "program": "our DFT code", "energy_above_hull_meV_per_atom": 0, "band_gap_eV": 0.74, "magnetic_order_without_the_4f_moments_of_Pm": "ferromagnetic", "kind_of_order_is_decided_in_this_method": false}, "notes_on_the_results": {"notes": ["The remaining notes are on the crystal's structure and ground state.", "The magnetic order is undecided, since the lowest states are too close to rank with confidence."]}, "run_times": {"this_property": ["Our DFT code, HSE06 single point with band energies (16 atoms, 16 k-points, bands at 2 k-points, spin-polarised): 2.5 min on 16 vCPUs (AMD EPYC)."]}}